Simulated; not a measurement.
{"formula": "K3SiTe3", "space_group": "C2/m", "property": "band gap under pressure", "method": {"name": "r²SCAN+rVV10, from cells of slightly less and more volume with the shape and atoms relaxed, at 0 K", "program": "dft", "known_error": "In our tests of r²SCAN on nine mostly stiff crystals without moments, the gap's dE/d ln V was on average 1.0 eV from the measured one and its dE/dP 7 meV per GPa, though a soft crystal's error per GPa can be many times that."}, "notes": ["The slopes leave out spin–orbit coupling, which can change them.", "The remaining notes are on the crystal's structure and ground state.", "The gap in r²SCAN+rVV10 is typically 20 to 30% too narrow, by our tests."], "caution": "Some of these results are doubtful; see the notes after them.", "structure": {"cell": {"a": 9.602, "b": 13.567, "c": 8.82, "beta": 116.99}, "sites": [["K", "4e", 0.25, 0.25, 0], ["K", "4h", 0, 0.1579, 0.5], ["K", "4i", 0.2923, 0, 0.3249], ["Si", "4i", 0.3921, 0, 0.8605], ["Te", "4i", 0.1361, 0, 0.8783], ["Te", "8j", 0.0977, 0.3483, 0.2983]], "relaxed_in": "r²SCAN+rVV10", "starting_structure": "a measured one from the Crystallography Open Database"}, "values": {"gap_slope_with_pressure_meV_per_GPa": 53.5, "gap_slope_with_log_volume_eV": -0.92, "least_direct_gap_slope_with_log_volume_eV": -0.46, "hydrostatic_bulk_modulus_GPa": 17.2}, "ground_state": {"method": "r²SCAN+rVV10", "program": "dft", "energy_above_hull_meV_per_atom": 0, "band_gap_eV": 2.19, "band_gap_with_spin_orbit_eV": 2.12, "magnetic_order": "none"}, "notes_on_the_results": {"notes": ["With 2% less and more volume (steps of 0.02 in ln V), and the shape and atoms relaxed, the pressure changes by +0.36 and −0.33 GPa, which is a bulk modulus of 17.2 GPa. Each 1% of volume changes a by 0.31%, b by 0.43% and c by 0.32%, and the angles too.", "The r²SCAN+rVV10 gap changes by +19 meV when squeezed and by −18 meV when stretched, so dE/d ln V is −0.92 eV and dE/dP is 53.5 meV per GPa.", "The least direct gap changes by +10 meV when squeezed and by −9 meV when stretched, so its dE/d ln V is −0.46 eV and its dE/dP is 26.9 meV per GPa.", "A slope of under 1 eV in the volume is within the method's error, so even its sign is unsure."]}, "run_times": {"this_property": ["r²SCAN+rVV10 relaxation in a fixed cell, 7 runs (14 atoms, 84 k-points): from 12 s (1 step) to 48 s (5 steps) on 16 vCPUs (AMD EPYC), summing to 3.4 min.", "r²SCAN+rVV10 single point with band energies, 3 runs (14 atoms, 3×3×3 k-mesh, bands at 39 k-points): 11 to 13 s each on 16 vCPUs (AMD EPYC), summing to 36 s.", "Together these used 65 vCPU-minutes."]}}